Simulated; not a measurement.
{"film": "amorphous Ga–Zn oxide (Ga:Zn = 1:5)", "defect": "one added H", "series": "Added H atoms in amorphous Ga–Zn oxide (Ga:Zn = 1:5), from site to site", "method": "Plane-wave PAW DFT in our DFT code, at the one k-point (¼, ¼, ¼) and at the film's own fixed lattice. r²SCAN found the structures, with the middle of a smooth cutoff at 330 eV in the searches and then at 540 eV. HSE06, DD-PBE0 and HISS are single points at those structures, at 510 eV. DD-PBE0 has 1/ε∞ = 0.288 of exact exchange, by the film's calculated ε∞, and HISS is a double range-separated hybrid. An even number of electrons was relaxed without spin, and then tested for a lower magnetic state in r²SCAN, but in the hybrids only at saddles with a narrow gap. \"HSE06, relaxed\" is no single point, but has each structure converged again in HSE06. At each charge DFT relaxed starting structures about the site, and for a full shell that stayed there a learned potential proposed more. The lowest form at the site was taken, which needn't be the lowest in the cell. Where hops were searched, it then settled, step by step, into any lower minimum that it reaches with its electrons kept, either over less than 0.2 eV or, if that minimum is no hop away, by a way no higher than its lowest hop. Values are for the settled form unless they say otherwise. H was searched throughout one sphere, of radius 3.5 Å about an O, so its forms lie at different places. At +1 it's a hydroxyl. At −1 it was searched as H⁻ on metal, and separately as a hydroxyl beside two electrons that metals trap within 4.2 Å of the H, and a level takes the lower of those in each method unless it says otherwise. That second search mostly began by drawing two metals together as the O between them made way. It had no learned potential, hops or settling, so how fast its form arises is unknown, and charge 0 wasn't started from it. A hop moves an O or H by over 1.5 Å to another site, or changes what an H is bonded to. It keeps any trapped electrons at every minimum and saddle on its way, and in r²SCAN has a barrier back of at least 0.15 eV. Its barrier is r²SCAN's highest saddle over the start, with no zero-point energy or correction for images. Where it has several, those within 0.1 eV of that one were tested too, and some lower ones, as where its prefactor is large. Its rate adds the waiting time over any of them that lengthens the wait by a quarter or more in some method. An untested one may still be the slowest. A rate is along that one way, and counts no time in any minimum but the start. A hop's end may fall further. A single hop may be undone, so these aren't the activation energies of diffusion. Climbing-image nudged elastic bands (NEBs) ran towards the likeliest neighbouring minima. A saddle was sought at each hump, and any that converged was relaxed down both sides, until saddles, or NEBs with no hump, joined the two ends, or a few rounds had run. The lowest hops found are given, with each sort of end in turn. Rates are from harmonic transition-state theory with quantum modes and no thermal expansion, times Skodje and Truhlar's tunnelling factor for a parabolic barrier. A prefactor is one saddle's rate divided by exp(−barrier/kT), so it includes the zero-point energy, which the barrier leaves out. Every method's rate has r²SCAN's prefactor, in which any other mode within 15 cm⁻¹ of zero counts as 15. The modes are the whole cell's, at the lower cutoff. Structures and charges are r²SCAN's. In, Ga and Zn count as bonded to O within 2.65, 2.35 and 2.5 Å, and to H within 2.45, 2.2 and 2.25. A bond to O is broken or made if it passes that by 0.15 Å on both sides. Coordinates are in Å from the O, the vacant site, the H or the middle of two H.", "film's_making": "The film is modelled by 7 cubic, periodic and stoichiometric cells of 150 atoms, with no surface and no hydrogen of their own. A learned potential cooled each from a melt, at 30 K/ps from 1,900 to 700 K, at no pressure. Most compositions were cooled more slowly, but those like this one then tend to crystallise. 1 more of this film's cells was dropped for beginning to crystallise. r²SCAN relaxed the cells to zero pressure, though a cube keeps a shear stress of about 1 GPa, and aged them: it put a vacancy (neutral, and +2) or a proton at each O, or a hydride beside each metal atom, relaxed, undid that and relaxed again, and kept any form that was over 0.04 eV lower with no O–O or metal–metal bond. A wider search can still find lower ones. A sputtered or ALD film isn't made so, and its structure may differ.", "known_errors": "At 34 sites r²SCAN's search was repeated with twice the effort and another seed. Of their 50 lowest barriers, 37 stayed within 0.05 eV. The rest moved by a median of 24%, and three several-fold, mostly as the defect began in another form. At the full cutoff and with opposite finite differences, 12 hops' r²SCAN prefactors moved by 0.08 of a decade (root mean square; 20%), but the harmonic approximation itself wasn't tested. Converged again in cells eight times as large, in r²SCAN at the lower cutoff, 61 barriers moved by 0.10 eV (root mean square; 12% of their mean), and most where the defect rearranges the film widely. Nine more had saddles whose filled level lay over r²SCAN's conduction edge or within 0.3 eV of it, and at least four of those ionised. Even with their electrons kept at the defect, the nine fell by 25% on average (17% in HSE06 at those structures), and two by over 75%. At the same structures, 31 r²SCAN barriers differed in VASP by 0.05 eV (root mean square; 6%). Against the RPA at the same structures, 36 barriers of defects with H were on average 12% lower in r²SCAN, and 7 to 8% in HSE06 and DD-PBE0, while HISS's scattered by 12%. For 24 of bare vacancies, the root mean square difference was 5% in HSE06 and DD-PBE0, 10% in r²SCAN and 14% in HISS. ", "lab_check": "We found no measurement of single hops in a film, or of H⁻'s, so only H⁺'s long-range diffusion was tested. For H⁺ in crystalline In₂O₃, HSE06's diffusivity at 450 °C was 6 times the measured one, within our bar of 30 times, but its activation energy was 44% (0.21 eV) too high, which misses our bar of 25%. In amorphous InGaZnO₄, HSE06's diffusivity (a geometric mean of eight cells) was off from four measured ones by a factor of 12 (from the logarithms' root mean square), within the bar of 30, being about 12 times too low at 100 °C and 19 times too high at 400. Its activation energy was 54% (0.44 eV) over the slope through those four, which misses the bar of 25%, and the other methods' were 46 to 68% over. The search was widened after the first comparison, in which HSE06 had a factor of 14 and 61%. The four are from one study, by way of a later paper's figure, of films rich in H whose ratio we took to be 1:1:1, and don't lie on one line: deuterium's slope up to 200 °C is 0.89 eV, and H's from 300 °C is 1.29. In crystalline ZnO, where we set no bar as measured slopes disagree, HSE06's diffusivity at 300 °C was about 85 times two measured ones, which traps may lower. Models of films' anneals and transistors' drift that were built on like calculations have missed their tests against measurements.", "cell": {"atoms": "Ga12 Zn60 O78", "side_Å": 12.41, "film's_density_g/cm³": 5.27}, "site": "cell 3, site 146, an O that was chosen at random, apart from its cell's others", "charges": [{"charge": "+1", "start": {"hydrogen_is": "a hydroxyl", "hydrogen": [{"nearest_O_Å": 0.975, "next_O_Å": 2.21, "between_those_O_Å": 3.18, "nearest_O's_metals": "Zn at 2.02 Å (4 O), Zn at 2.06 Å (5 O), Zn at 2.06 Å (4 O)", "Bader_charge_e": 0.58}]}, "search": "21 relaxations at neighbouring places, 32 NEBs and 33 saddles, after pooling with another search in this cell", "hops": [{"hop": "the proton moves to another O", "saddles_on_the_way": 2, "at_the_highest": "H turns on its O", "H_moves_Å": [3.78], "film's_change": {"furthest_move": "O by 0.82 Å", "move_over_0.5_Å": "1 O and 1 Zn", "bonds_broken": "1 Zn–O", "bonds_made": "1 Ga–O"}, "saddle": {"its_unstable_mode_moves_most": "H", "hydrogen": [{"nearest_O_Å": 0.962, "next_O_Å": 2.29, "between_those_O_Å": 3.15, "nearest_O's_metals": "Zn at 1.93 Å (4 O), Zn at 1.96 Å (4 O)", "Bader_charge_e": 0.55}], "atoms_within_3.5_Å_of_the_moving_H_xyz": "H 0.00 0.00 0.00; O -0.03 -0.73 -0.63; Zn -0.77 1.41 1.52; O 0.73 2.12 0.47; Zn 1.73 -1.47 -0.88; O 0.27 0.06 2.43; Zn -0.80 -0.18 -2.34; Ga 0.45 2.42 -1.30; Zn 2.11 -0.32 1.88; O -1.00 1.72 -2.11; O -2.48 1.65 0.71; O 2.30 -2.08 0.91; O 1.95 1.77 -2.21; O -2.35 -0.96 2.38", "imaginary_wavenumber_cm⁻¹": 173}, "end": {"hydrogen_is": "a hydroxyl", "hydrogen": [{"nearest_O_Å": 0.974, "next_O_Å": 1.92, "between_those_O_Å": 2.88, "nearest_O's_metals": "Ga at 1.90 Å (5 O), Zn at 1.98 Å (4 O)", "Bader_charge_e": 0.58}]}, "end_over_the_start_eV": {"r²SCAN": 0.09, "HSE06": 0.08, "DD-PBE0": 0.09, "HISS": 0.14}, "barrier_eV": {"r²SCAN": 0.76, "HSE06": 0.79, "DD-PBE0": 0.79, "HISS": 0.75, "HSE06, relaxed": 0.79}, "barrier's_range_across_methods": {"eV": 0.04, "percent_of_their_mean": 5}, "zero-point_change_eV": -0.01, "rates": {"100 °C": {"prefactor_THz": 12.0, "log10_of_the_rate_per_second": {"r²SCAN": 2.8, "HSE06": 2.4, "DD-PBE0": 2.4, "HISS": 2.9, "HSE06, relaxed": 2.4}, "range_in_decades": 0.5, "H's_rate_over_D's": 1.3}, "250 °C": {"prefactor_THz": 12.0, "log10_of_the_rate_per_second": {"r²SCAN": 5.8, "HSE06": 5.5, "DD-PBE0": 5.5, "HISS": 5.8, "HSE06, relaxed": 5.5}, "range_in_decades": 0.3, "H's_rate_over_D's": 1.2}, "400 °C": {"prefactor_THz": 13.0, "log10_of_the_rate_per_second": {"r²SCAN": 7.4, "HSE06": 7.2, "DD-PBE0": 7.2, "HISS": 7.5, "HSE06, relaxed": 7.2}, "range_in_decades": 0.3, "H's_rate_over_D's": 1.2}}, "notes": ["At the end, relaxing in HSE06 led to another structure, with a move of 0.7 Å, so that has no value."]}, {"hop": "the proton moves to another O", "saddles_on_the_way": 1, "H_moves_Å": [2.19], "film's_change": {"furthest_move": "Zn by 0.44 Å", "bonds_made": "1 Zn–O"}, "saddle": {"its_unstable_mode_moves_most": "H", "hydrogen": [{"nearest_O_Å": 1.231, "next_O_Å": 1.3, "between_those_O_Å": 2.52, "nearest_O's_metals": "Zn at 1.98 Å (4 O), Zn at 2.01 Å (4 O), Zn at 2.03 Å (4 O)", "Bader_charge_e": 0.6}], "atoms_within_3.5_Å_of_the_moving_H_xyz": "H 0.00 0.00 0.00; O 0.81 0.28 -0.88; O -0.80 -0.04 1.02; Zn 0.67 1.93 0.29; Zn -1.21 -1.94 0.84; O 1.56 1.10 1.82; Zn 0.59 -0.34 2.64; O -1.12 2.64 0.02; Zn -2.22 1.43 1.17; Zn 0.38 0.76 -2.78; O -1.08 -2.55 -0.98; Zn 2.63 -0.37 -1.33; O 0.81 -2.19 1.97; Zn -2.20 -1.31 -2.01; Zn 0.65 -2.97 -1.62", "imaginary_wavenumber_cm⁻¹": 1256}, "end": {"hydrogen_is": "a hydroxyl", "hydrogen": [{"nearest_O_Å": 0.972, "next_O_Å": 2.27, "between_those_O_Å": 2.75, "nearest_O's_metals": "Zn at 2.03 Å (5 O), Zn at 2.10 Å (4 O), Zn at 2.16 Å (4 O)", "Bader_charge_e": 0.54}]}, "end_over_the_start_eV": {"r²SCAN": 0.26, "HSE06": 0.26, "DD-PBE0": 0.27, "HISS": 0.3, "HSE06, relaxed": 0.26}, "barrier_eV": {"r²SCAN": 0.83, "HSE06": 0.88, "DD-PBE0": 0.9, "HISS": 0.97, "HSE06, relaxed": 0.88}, "barrier's_range_across_methods": {"eV": 0.13, "percent_of_their_mean": 15}, "zero-point_change_eV": -0.13, "rates": {"100 °C": {"prefactor_THz": 360.0, "log10_of_the_rate_per_second": {"r²SCAN": 3.3, "HSE06": 2.7, "DD-PBE0": 2.4, "HISS": 1.5, "HSE06, relaxed": 2.7}, "range_in_decades": 1.8, "H's_rate_over_D's": 8.0}, "250 °C": {"prefactor_THz": 59.0, "log10_of_the_rate_per_second": {"r²SCAN": 5.7, "HSE06": 5.3, "DD-PBE0": 5.1, "HISS": 4.5, "HSE06, relaxed": 5.3}, "range_in_decades": 1.3, "H's_rate_over_D's": 3.8}, "400 °C": {"prefactor_THz": 26.0, "log10_of_the_rate_per_second": {"r²SCAN": 7.2, "HSE06": 6.8, "DD-PBE0": 6.7, "HISS": 6.2, "HSE06, relaxed": 6.8}, "range_in_decades": 1.0, "H's_rate_over_D's": 2.7}}}, {"hop": "the proton moves to another O", "saddles_on_the_way": 4, "H_moves_Å": [4.12], "film's_change": {"furthest_move": "Zn by 0.93 Å", "move_over_0.5_Å": "4 Zn, 1 Ga and 1 O", "bonds_broken": "1 Ga–O and 4 Zn–O", "bonds_made": "1 Ga–O and 2 Zn–O"}, "saddle": {"its_unstable_mode_moves_most": "H", "hydrogen": [{"nearest_O_Å": 1.177, "next_O_Å": 1.29, "between_those_O_Å": 2.46, "nearest_O's_metals": "Ga at 1.93 Å (4 O), Zn at 2.01 Å (4 O), Zn at 2.23 Å (5 O), Zn at 2.42 Å (5 O)", "Bader_charge_e": 0.59}], "atoms_within_3.5_Å_of_the_moving_H_xyz": "H 0.00 0.00 0.00; O 0.60 0.84 -0.56; O -0.81 -0.86 0.51; Ga -0.77 1.90 0.30; Zn 0.64 -2.14 0.35; Zn -1.93 -0.65 -1.13; Zn 0.79 -0.19 -2.27; O 1.89 -1.38 -1.00; O -2.11 1.26 -0.75; Zn 2.64 0.19 0.04; O -0.24 1.74 2.05; Zn -2.02 -0.54 2.03; O -0.90 -1.10 -2.73; O 2.51 -0.12 2.01; Zn 1.68 1.77 2.12; Zn 1.13 -1.02 3.05", "imaginary_wavenumber_cm⁻¹": 777}, "end": {"hydrogen_is": "a hydroxyl", "hydrogen": [{"nearest_O_Å": 0.967, "next_O_Å": 2.13, "between_those_O_Å": 2.71, "nearest_O's_metals": "Zn at 2.03 Å (4 O), Zn at 2.04 Å (4 O), Zn at 2.14 Å (5 O)", "Bader_charge_e": 0.55}]}, "end_over_the_start_eV": {"r²SCAN": 0.46, "HSE06": 0.41, "DD-PBE0": 0.39, "HISS": 0.33, "HSE06, relaxed": 0.4}, "barrier_eV": {"r²SCAN": 0.93, "HSE06": 0.95, "DD-PBE0": 0.97, "HISS": 1.04, "HSE06, relaxed": 0.95}, "barrier's_range_across_methods": {"eV": 0.11, "percent_of_their_mean": 11}, "zero-point_change_eV": -0.11, "other_saddles_that_slow_it": [{"over_r²SCAN's_highest_eV": {"r²SCAN": -0.02, "HSE06": -0.02, "DD-PBE0": -0.04, "HISS": -0.08}, "imaginary_wavenumber_cm⁻¹": 63, "zero-point_change_eV": -0.01, "prefactor_THz": {"100 °C": 2.4, "250 °C": 2.3, "400 °C": 2.3}}], "rates": {"100 °C": {"prefactor_THz": 64.0, "log10_of_the_rate_per_second": {"r²SCAN": 0.0, "HSE06": -0.2, "DD-PBE0": -0.2, "HISS": -0.8, "HSE06, relaxed": -0.2}, "range_in_decades": 0.8, "H's_rate_over_D's": 1.2}, "250 °C": {"prefactor_THz": 24.0, "log10_of_the_rate_per_second": {"r²SCAN": 3.5, "HSE06": 3.4, "DD-PBE0": 3.3, "HISS": 2.9, "HSE06, relaxed": 3.4}, "range_in_decades": 0.6, "H's_rate_over_D's": 1.2}, "400 °C": {"prefactor_THz": 14.0, "log10_of_the_rate_per_second": {"r²SCAN": 5.4, "HSE06": 5.3, "DD-PBE0": 5.3, "HISS": 5.0, "HSE06, relaxed": 5.3}, "range_in_decades": 0.5, "H's_rate_over_D's": 1.2}}, "notes": ["Its rates, and H's over D's (in r²SCAN), count the other saddle given too, while the barrier and the prefactor beside them are those of r²SCAN's highest alone. A height over it is from single points at both saddles, as the search left them, with spin tested only at a narrow gap. Relaxed HSE06 takes HSE06's."]}]}, {"charge": "−1", "start": {"hydrogen_is": "H on metal", "hydrogen": [{"nearest_O_Å": 2.582, "its_metals": "Zn at 1.77 Å (4 O), Zn at 1.78 Å (4 O)", "Bader_charge_e": -0.47}]}, "search": "22 relaxations at neighbouring places, 15 NEBs and 18 saddles", "ionising": "It can give electrons to the conduction band, as it becomes a hydroxyl. In r²SCAN the lowest such way found has its top 1.39 eV over the start. That is only an upper bound, and has no rate, since the band lies well over its true edge at this k-point.", "hops": [{"hop": "H moves among the metals", "saddles_on_the_way": 1, "H_moves_Å": [2.56], "film's_change": {"furthest_move": "Zn by 0.81 Å", "move_over_0.5_Å": "1 Zn and 1 O", "bonds_broken": "1 Zn–O", "bonds_made": "1 Zn–O"}, "saddle": {"its_unstable_mode_moves_most": "H", "hydrogen": [{"nearest_O_Å": 2.277, "its_metals": "Zn at 1.64 Å (4 O), Zn at 1.93 Å (4 O)", "Bader_charge_e": -0.46}], "atoms_within_3.5_Å_of_the_moving_H_xyz": "H 0.00 0.00 0.00; Zn 0.14 1.53 0.59; Zn -1.20 -0.87 1.24; O -1.19 -1.88 -0.48; Zn 0.55 -2.00 -1.28; O 1.53 1.74 -0.94; O -1.15 0.83 2.25; Zn -2.16 -0.59 -1.57; Zn 2.02 -1.43 1.19; O 0.63 -1.36 2.42; O 1.52 1.54 2.03; O 2.05 -1.04 -2.07; Zn 0.40 1.69 -2.57; O -1.15 0.57 -2.83; Zn 2.96 0.47 -1.14; O -1.04 3.17 0.51; Zn 0.38 0.55 3.36", "imaginary_wavenumber_cm⁻¹": 236}, "end": {"hydrogen_is": "H on metal", "hydrogen": [{"nearest_O_Å": 2.432, "its_metals": "Zn at 1.68 Å (3 O), Zn at 2.04 Å (4 O), Zn at 2.04 Å (4 O)", "Bader_charge_e": -0.46}]}, "end_over_the_start_eV": {"r²SCAN": 0.14, "HSE06": 0.11, "DD-PBE0": 0.1, "HISS": 0.12, "HSE06, relaxed": 0.11}, "barrier_eV": {"r²SCAN": 0.48, "HSE06": 0.49, "DD-PBE0": 0.49, "HISS": 0.52, "HSE06, relaxed": 0.49}, "barrier's_range_across_methods": {"eV": 0.04, "percent_of_their_mean": 8}, "zero-point_change_eV": -0.01, "rates": {"100 °C": {"prefactor_THz": 12.0, "log10_of_the_rate_per_second": {"r²SCAN": 6.6, "HSE06": 6.5, "DD-PBE0": 6.4, "HISS": 6.0, "HSE06, relaxed": 6.5}, "range_in_decades": 0.5, "H's_rate_over_D's": 1.2}, "250 °C": {"prefactor_THz": 12.0, "log10_of_the_rate_per_second": {"r²SCAN": 8.5, "HSE06": 8.4, "DD-PBE0": 8.3, "HISS": 8.1, "HSE06, relaxed": 8.4}, "range_in_decades": 0.4, "H's_rate_over_D's": 1.2}, "400 °C": {"prefactor_THz": 13.0, "log10_of_the_rate_per_second": {"r²SCAN": 9.5, "HSE06": 9.5, "DD-PBE0": 9.4, "HISS": 9.2, "HSE06, relaxed": 9.4}, "range_in_decades": 0.3, "H's_rate_over_D's": 1.2}}}, {"hop": "H moves among the metals", "saddles_on_the_way": 1, "H_moves_Å": [3.22], "film's_change": {"furthest_move": "O by 1.20 Å", "move_over_0.5_Å": "1 O", "bonds_broken": "1 Ga–O"}, "saddle": {"its_unstable_mode_moves_most": "H", "hydrogen": [{"nearest_O_Å": 2.286, "its_metals": "Zn at 1.77 Å (4 O)", "Bader_charge_e": -0.47}], "atoms_within_3.5_Å_of_the_moving_H_xyz": "H 0.00 0.00 0.00; Zn 0.13 1.46 0.99; Ga -1.70 -1.34 0.40; O -1.55 -0.85 -1.45; Zn 1.41 -1.62 0.79; O 1.70 0.07 1.62; Zn 0.33 -1.19 -2.03; Zn -1.49 1.20 -1.59; O -1.62 2.00 0.11; O -0.42 -2.14 1.42; O 1.62 2.46 -0.09; O 1.58 -2.30 -1.00; Zn 2.82 0.93 0.21; O -3.16 -0.56 1.34", "imaginary_wavenumber_cm⁻¹": 369}, "end": {"hydrogen_is": "H on metal", "hydrogen": [{"nearest_O_Å": 2.472, "its_metals": "Ga at 1.63 Å (4 O), Zn at 1.79 Å (4 O)", "Bader_charge_e": -0.43}]}, "end_over_the_start_eV": {"r²SCAN": 0.55, "HSE06": 0.57, "DD-PBE0": 0.59, "HISS": 0.61, "HSE06, relaxed": 0.57}, "barrier_eV": {"r²SCAN": 0.99, "HSE06": 0.99, "DD-PBE0": 1.02, "HISS": 1.07, "HSE06, relaxed": 0.99}, "barrier's_range_across_methods": {"eV": 0.08, "percent_of_their_mean": 8}, "zero-point_change_eV": -0.04, "rates": {"100 °C": {"prefactor_THz": 78.0, "log10_of_the_rate_per_second": {"r²SCAN": 0.5, "HSE06": 0.5, "DD-PBE0": 0.2, "HISS": -0.5, "HSE06, relaxed": 0.5}, "range_in_decades": 1.0, "H's_rate_over_D's": 1.5}, "250 °C": {"prefactor_THz": 69.0, "log10_of_the_rate_per_second": {"r²SCAN": 4.3, "HSE06": 4.3, "DD-PBE0": 4.0, "HISS": 3.6, "HSE06, relaxed": 4.3}, "range_in_decades": 0.7, "H's_rate_over_D's": 1.4}, "400 °C": {"prefactor_THz": 65.0, "log10_of_the_rate_per_second": {"r²SCAN": 6.4, "HSE06": 6.4, "DD-PBE0": 6.2, "HISS": 5.8, "HSE06, relaxed": 6.4}, "range_in_decades": 0.6, "H's_rate_over_D's": 1.3}}}]}], "note_on_the_runs": "A run of rough relaxations has up to four, with the time of all and the steps of the longest.", "run_times": ["rough r²SCAN relaxations of a search, in our DFT code, 12 runs (151 atoms): 83 to 727 s each on 4 vCPUs (AMD EPYC).", "rough r²SCAN bands, with their saddles and descents, in our DFT code, 28 runs (151 atoms): 180 to 3,396 s each on 8 vCPUs (AMD EPYC, Intel Xeon).", "rough r²SCAN bands, with their saddles and descents, in our DFT code, 19 runs (151 atoms): 318 to 1,955 s each on 4 vCPUs (AMD EPYC, Intel Xeon).", "a rough r²SCAN saddle and its descents, in our DFT code (151 atoms): 683 s on 4 vCPUs (Intel Xeon).", "r²SCAN saddle search and single point, in our DFT code, 6 runs (151 atoms): 145 to 662 s each on 8 vCPUs (AMD EPYC, AMD EPYC 9755, Intel Xeon).", "single points in HSE06, DD-PBE0, HISS, with the search for lower states, in our DFT code, 9 runs (151 atoms): 35 to 64 s each on one H100.", "HSE06 saddle search and single point, in our DFT code, 4 runs (151 atoms): 22 to 28 s each on one H100.", "r²SCAN relaxation and single point, in our DFT code, 5 runs (151 atoms): 150 to 390 s each on 8 vCPUs (AMD EPYC, Intel Xeon).", "HSE06 relaxation and single point, in our DFT code, 5 runs (151 atoms): 21 to 34 s each on one H100.", "the whole cell's rough r²SCAN force constants, by finite differences, in our DFT code, 8 runs (151 atoms): 136 to 210 s each on one H100.", "single points in HSE06, DD-PBE0, HISS, with the search for lower states, in our DFT code (151 atoms): 528 s on 16 vCPUs (AMD EPYC).", "HSE06 saddle search and single point, in our DFT code (151 atoms): 484 s on 16 vCPUs (AMD EPYC).", "single points in r²SCAN, HSE06, DD-PBE0, HISS, with the search for lower states, in our DFT code, 2 runs (151 atoms): 42 s each on one H100."]}